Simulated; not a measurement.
{"formula": "WMoO6", "space_group": "Amm2", "property": "point defect", "of": {"defect": "W on Mo's site"}, "method": {"name": "r²SCAN supercell at one k-point, searched from several starting structures in PBEsol, relaxed in VASP, given its energies by single points in our DFT code, corrected for its size, and set against HSE06's band edges", "program": "VASP 6.6.1 for the supercells' structures, with our DFT code for their energies, our DFT code for the band edges and the permittivity, and pydefect 0.10.1 for the correction", "known_error": "This sort of defect wasn't checked systematically, but donors' levels deeper than 0.1 eV were 0.4 eV from measured ones on average, and anion vacancies' 0.6 eV; formation energies were 0.5 eV off for Schottky and Frenkel pairs, nearly all in halides, and a like calculation of neutral oxygen vacancies was 0.8 eV off. All those tests but the oxygen vacancies' had VASP's energies for the supercells, and not our DFT code's. The cells weren't relaxed again in our DFT code, which would usually change the energies only slightly."}, "notes": ["Charges from +4 to −2 were calculated, in a supercell of 64 atoms whose images lie 10.7 Å apart. There, at one mean-value k-point, away from Γ, VASP relaxed 21 defect structures with PBEsol, and then, with r²SCAN, the best at each charge that the defect held. A relaxation stops, often at its first step in the second functional, once it is predicted to gain under 4 meV more in the first or 8 meV in the second, and that gain is counted. One that runs out of steps may have up to 50 meV left. The size correction (after Kumagai and Oba) uses a static permittivity of 9 to 176 by axis.", "Where W has a partly filled d or f shell, its levels are less sure, since r²SCAN misplaces such a shell.", "The remaining notes are on the crystal's structure and ground state.", "The gap in r²SCAN is typically 20 to 30% too narrow, by our tests."], "caution": "Some of these results are doubtful; see the notes after them.", "structure": {"cell": {"a": 7.364, "b": 5.512, "c": 5.559}, "sites": [["W", "2a", 0, 0, 0], ["Mo", "2b", 0.5, 0, 0.1482], ["O", "4c", 0.2509, 0, 0.0693], ["O", "4d", 0, 0.2455, 0.7965], ["O", "4e", 0.5, 0.2443, 0.3425]], "relaxed_in": "r²SCAN", "starting_structure": "a calculated one from the Materials Project"}, "values": {"host_band_gap_eV": 2.73, "stable_charges": null, "transition_levels": [{"charges": "+3/+2", "above_valence_band_eV": null, "below_conduction_band_eV": null}, {"charges": "+2/0", "above_valence_band_eV": null, "below_conduction_band_eV": null}], "formation_energy_with_fermi_level_at_valence_band_top_eV": {"+3": null, "+2": null, "0": 0.03}, "formation_energy_with_fermi_level_in_mid_gap_eV": 0.03, "growth_for_these_energies": {"favours_the_defect": "most", "chemical_potentials_from_elements_at_0_K_eV": {"W": null, "Mo": null}, "in_equilibrium_with": null}, "unpaired_electrons": {"+3": null, "+2": 0, "0": 0}}, "ground_state": {"method": "r²SCAN", "program": "our DFT code", "energy_above_hull_meV_per_atom": 7, "magnetic_order": "none"}, "notes_on_the_results": {"notes": ["Aligned by the mean electrostatic potential, HSE06's valence-band top lies 0.66 eV below r²SCAN's, and its conduction-band bottom 0.28 eV above r²SCAN's, whose gap is 1.79 eV with the supercell's settings. These values leave out spin–orbit coupling, which narrows the ground state's gap by 0.07 eV. Unless it is said below, a deep level stays put while those edges move, so its depth changes by that edge's shift.", "The formation energies and levels are from single points in our DFT code with r²SCAN, at the same k-point, on the structures that VASP relaxed: the perfect cell's and the defect's at charges of +4, +3, +2, +1 and 0, and also as the trapped hole distorts it. The elements' energies are our DFT code's too, as the chemical potentials are. The structures, the spins and the orbitals that decide which states count are VASP's. So are r²SCAN's own gap and band edges above.", "At a charge of 0, it has 4 O at 1.76 to 1.90 Å, where Mo had 4 O at 1.73 to 1.89 Å. At a charge of +3, with one unpaired electron and 87% of the atoms' spin on two O, it has 5 O at 1.76 to 2.10 Å, where Mo had 4 O at 1.73 to 1.89 Å (of which 1 O is now 2.17 Å away), and lies 0.7 Å off the site, and one O atom has moved 1.2 Å off its site.", "These energies put the crystal 7 meV per atom above its competing phases of other formulas, which is within the functional's error, so it is taken as level with them, which narrows the chemical potentials' range or fixes them.", "These further numbers aren't settled. A state at a charge of +4 isn't counted, since this method can't put a further, loosely held hole on the same footing as the trapped first one. The distortion that traps the hole costs 0.56 eV, so that its light would peak at 1.95 eV.", "The closed shell at a charge of +2 came out unstable beside a stable open one, from whose structure it wasn't started. So a lower form or spin of it may have been missed, and its energy and levels aren't settled.", "These numbers aren't settled, and are only for information. With the Fermi level at the valence-band top, the formation energy came out at −0.85 eV at a charge of +2.", "With the Fermi level at the valence-band top, the formation energy is −0.19 eV at a charge of +1. By these runs that charge is never stable.", "O₂ is taken as no richer than at 1000 K and 1 bar, and all else is at 0 K. With the Fermi level near enough to the valence-band top its energy is below zero, so it would form until it had pushed the Fermi level back.", "Its structure at a charge of +2 isn't described here, and may differ by bonds that are broken or made. An electron that might trap itself beside it wasn't sought. Only the nearest neighbours are listed, so longer bonds may be left out. In such a compound of Mo and W, HSE06's gap may be too wide as well as too narrow, and the levels' depths err with it. The edges' error also passes into the formation energies of charged states, and of those with a shallow or localised carrier.", "Another form of this crystal is 4 meV per atom lower, so this one may be unstable to a distortion that this supercell can't hold.", "With two or more holes, this defect may have a lower structure than the search found, since the atoms around it can then bond or move in more ways than were tried. So the values that this is likeliest to change aren't given, and the others are for the structures that were found.", "A further or more stable competing phase may rule out the chemical potentials that this study found for its formation energies, so those potentials aren't given. The formation energies themselves would hardly change."]}, "run_times": {"this_property": ["Our DFT code, r²SCAN single point, 8 runs: from 5 s (8 atoms, 72 k-points) to 48 s (64 atoms, 1 k-point, spin-polarised, charged cell) on 4 vCPUs, summing to 3.9 min.", "Our DFT code, HSE06 single point with band energies (8 atoms, 72 k-points, bands at 2 k-points): 24 s on 16 vCPUs (AMD EPYC).", "Our DFT code, r²SCAN single point with band energies, 2 runs (8 atoms, 200 k-points): 11 s (bands at 4 k-points) and 14 s (bands at 18 k-points) on 4 vCPUs.", "Our DFT code, r²SCAN DFPT Γ-point phonons, permittivity and Born charges with their ground state (8 atoms, 128 k-points, further k-points of its own for the field's response): 18 s on 16 vCPUs (AMD EPYC).", "Our DFT code, r²SCAN DFPT Γ-point phonons with their ground state (8 atoms, 512 k-points): 22 s on 16 vCPUs (AMD EPYC).", "pydefect, finite-size charge corrections, 30 runs: 2 to 9 s each on 4 vCPUs, summing to 2.1 min.", "Its runs, timed or not, include those on the perfect crystal, and any on an element, but not those behind its hull of competing phases."]}}